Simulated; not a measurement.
{"formula": "TiNbMnCo", "space_group": "P4mm", "property": "Bader charges", "method": {"name": "r²SCAN, with Bader's analysis of the density", "program": "our DFT code", "known_error": "In our tests on over 100 crystals, our DFT code's and VASP's mean charges of an element differed by 0.01 e in the median, and by about 0.3 e at most, in perchlorates, where our DFT code's match a calculation with all the electrons."}, "notes": ["A Bader charge is not an oxidation state: in a salt it's usually smaller, and in an alloy it also counts how the atoms share the space.", "Our own script averages the atoms' charges, and gives any maximum of the density on a bond between two like atoms of a non-metal or metalloid to those atoms.", "Electrons between the atoms, as in an electride, count as an atom's unless the density has a maximum there.", "The remaining notes are on the crystal's structure and ground state.", "r²SCAN puts the magnetic metals Cr, Fe and Co too low in energy beside many of their compounds, so one that has been made can seem unstable, most of all where that element is among its competing phases.", "r²SCAN can give a metal moments that are too large, or that the real one lacks, and can choose the wrong order."], "structure": {"cell": {"a": 3.03, "c": 5.995}, "sites": [["Ti", "1a", 0, 0, 0], ["Nb", "1a", 0, 0, 0.4903], ["Mn", "1b", 0.5, 0.5, 0.2445], ["Co", "1b", 0.5, 0.5, 0.7528]], "relaxed_in": "r²SCAN", "starting_structure": "a calculated one from the Alexandria database"}, "values": {"mean_charges_e": {"Ti": 1.26, "Nb": 0.75, "Mn": -0.92, "Co": -1.09}, "mean_basin_volumes_Å3": {"Ti": 9.9, "Nb": 14.3, "Mn": 15.1, "Co": 15.7}}, "ground_state": {"method": "r²SCAN", "program": "our DFT code", "energy_above_hull_meV_per_atom": 70, "magnetic_order": "ferromagnetic"}, "run_times": {"this_property": ["Our DFT code, r²SCAN single point with Bader charges (4 atoms, 3,872 k-points, spin-polarised): 4.1 min on 4 vCPUs (Intel Xeon)."]}}